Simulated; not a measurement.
{"material": "amorphous Sb₂₈Te₄₁S₃₁", "family": "selector and phase-change alloys", "design": {"base": "Te", "second": "S", "second_percent": 31, "third": "Sb", "third_percent": 28, "fourth": null, "fourth_percent": 0}, "nominal_atomic_percent": {"S": 31.0, "Sb": 28.0, "Te": 41.0}, "method": "One cell of this glass, which learned potentials quenched from the melt and DFT then relaxed. One cell's values scatter about the glass's. The melts were cooled under a load, which was chosen to bring six trial glasses near their measured densities. So fast a quench leaves more disorder than a real glass has, and the composition may really crystallise or unmix. VASP then calculated the cells in r²SCAN+rVV10 at one k-point, without spin. A cell counts as relaxed if no force is over 0.15 eV/Å. A learned potential proposes how the ions follow a strain or a field, and directions in which it slides are pinned. That can leave one cell's modulus a fifth too high. The moduli are Voigt's averages, an upper bound. Neighbours are counted within 0.4 Å of the sum of their covalent radii but not across four-membered rings, and their means are over the atoms. The mean bond length averages each kind of bond's median. The formation energy is from the elements' crystals and molecules, whose runs had their own cutoff and k-meshes, with no correction. The electrons' responses are plain r²SCAN's. The spectrum is of independent electrons on a finer mesh, with the empty bands raised by HSE06's shift. Tauc's line is fitted where α is 100,000 to 400,000 per cm. The index is at 1550 nm, from that spectrum alone. The index leaves out the defects' absorption, below the Tauc gap or under 0.25 eV in r²SCAN. A nearly gapless cell's index can be a fifth from the others'.", "check_against_measurements": {"summary": "Against measurements on chalcogenide films and glasses, this method's mean error, and its root-mean-square error in a change, were: density 3% low and 4% (32 cases, and 1 with no value); Young's modulus 14% low and 20% (32 cases); index 7% high and 11% (18 cases); dielectric constant κ 4% high and 24% (8 cases, and 2 with no value); Tauc gap 22% low and 29% (27 cases). Over amorphous materials of all sorts, they were 1% high and 2% for 50 bond lengths, and 1% high and 13% for 53 coordination numbers. Between like materials the Tauc gap did no better than predicting no change. There were too few cases to judge dielectric constant κ. No formation energy or thermal conductivity was compared.", "properties": {"density": {"bar": "met", "least_change_taken_as_resolved": "10%"}, "Young's modulus": {"bar": "missed, with an error in a change of 20%, against a bar of 13% and 44% for predicting no change", "least_change_taken_as_resolved": "22%"}, "refractive index": {"bar": "missed, with an error in a change of 11%, against a bar of 3.5% and 22% for predicting no change", "least_change_taken_as_resolved": "13%"}, "mean bond length": {"bar": "missed, with an error in a change of 2.7% among films, against a bar of 2% and 22% for predicting no change", "least_change_taken_as_resolved": "4%"}, "mean coordination number": {"bar": "missed, with an error in a change of 13% (15% among films), against a bar of 10% and 69% for predicting no change", "least_change_taken_as_resolved": "17%"}}, "failed": {"Tauc gap, between like materials": "an error in a change of 29%, against a bar of 9% and 24% for predicting no change"}}, "atoms_in_the_cell": {"S": 31, "Sb": 28, "Te": 41}, "density_g_per_cm3": 5.021, "youngs_modulus_gpa": 21.687, "mean_coordination": 2.36, "mean_bond_length_angstrom": 2.665, "formation_energy_ev_per_atom": -0.071, "refractive_index": 3.926, "tauc_gap_ev": 0.882, "bulk_modulus_gpa": 15.911, "shear_modulus_gpa": 8.519, "hse06_gap_between_levels_at_gamma_ev": 0.563, "failures": ["It gave no response to a field. Its ε∞ was very uneven or far too large, as a level in the gap can make it, and is left out."], "structure_from_the_learned_potential": {"cubic_cell_side_angstrom": 14.526, "positions_angstrom": {"S": [[9.44, 3.645, 4.817], [9.04, 13.125, 2.584], [1.821, 14.064, 0.354], [0.317, 12.491, 7.079], [5.146, 7.062, 11.518], [2.34, 0.913, 7.736], [13.846, 6.236, 2.489], [13.49, 3.092, 4.367], [12.864, 0.866, 6.661], [9.709, 1.792, 0.977], [13.209, 10.49, 9.208], [9.801, 8.169, 1.109], [13.349, 2.429, 0.739], [6.877, 9.486, 9.638], [11.755, 8.899, 3.953], [7.164, 1.401, 3.561], [13.442, 3.429, 11.968], [10.989, 7.974, 7.994], [4.601, 3.671, 11.004], [13.152, 9.414, 0.757], [8.291, 5.295, 1.651], [7.925, 3.431, 13.088], [2.242, 0.424, 11.218], [12.184, 6.038, 5.572], [11.38, 5.27, 14.363], [8.788, 10.557, 4.715], [1.999, 2.909, 13.696], [0.895, 11.545, 2.639], [8.807, 7.061, 4.903], [5.776, 7.352, 2.729], [4.947, 4.947, 0.086]], "Sb": [[6.609, 5.14, 10.683], [0.213, 1.856, 2.693], [11.154, 9.386, 10.127], [6.6, 6.755, 0.476], [4.577, 9.362, 8.666], [9.753, 0.853, 3.285], [11.072, 10.134, 1.902], [0.645, 0.887, 13.181], [9.882, 5.401, 6.501], [7.634, 12.742, 4.554], [7.464, 11.634, 10.872], [11.064, 3.349, 12.705], [0.161, 9.168, 2.717], [7.486, 2.351, 5.812], [0.711, 1.271, 9.54], [6.824, 1.495, 12.038], [12.987, 9.101, 7.136], [0.441, 11.987, 0.283], [11.207, 7.56, 13.548], [12.787, 13.335, 8.131], [8.271, 9.39, 6.919], [0.218, 5.211, 4.61], [1.122, 14.416, 5.814], [11.417, 6.559, 3.223], [3.649, 5.406, 12.516], [14.468, 4.281, 14.063], [7.066, 5.556, 3.879], [7.476, 2.768, 0.948]], "Te": [[3.249, 4.009, 6.925], [8.248, 9.949, 13.086], [5.267, 0.807, 14.525], [9.592, 11.563, 8.405], [2.279, 9.283, 11.554], [4.603, 6.323, 6.27], [6.307, 12.812, 14.439], [0.614, 7.518, 8.354], [1.895, 9.339, 6.633], [2.204, 7.941, 1.013], [4.282, 13.123, 2.943], [10.244, 4.766, 10.385], [8.064, 2.458, 9.436], [11.901, 2.594, 8.162], [3.831, 12.135, 9.052], [12.759, 14.215, 3.233], [4.891, 12.275, 11.886], [0.304, 7.774, 12.698], [11.316, 11.842, 6.235], [1.363, 4.057, 9.731], [3.844, 9.972, 0.185], [13.817, 4.606, 7.947], [12.467, 13.385, 0.601], [10.825, 0.414, 10.981], [1.459, 11.905, 11.368], [8.804, 13.984, 12.715], [5.607, 1.176, 8.661], [6.973, 6.031, 7.997], [4.031, 1.958, 5.104], [6.313, 13.118, 8.02], [1.944, 4.54, 2.368], [2.613, 7.786, 4.508], [8.949, 7.357, 11.765], [10.875, 11.136, 12.791], [3.333, 12.643, 5.477], [5.043, 10.481, 2.654], [5.635, 9.834, 6.1], [9.053, 0.049, 6.442], [4.387, 3.317, 2.774], [12.902, 7.016, 10.842], [12.958, 13.187, 11.72]]}}, "structure_relaxed_by_dft": {"cubic_cell_side_angstrom": 14.715, "positions_angstrom": {"S": [[9.469, 3.605, 4.731], [9.496, 13.133, 3.107], [1.825, 14.264, 0.027], [0.464, 12.835, 7.546], [5.114, 7.408, 12.06], [2.574, 0.858, 7.692], [13.819, 6.463, 2.742], [13.292, 3.028, 4.087], [13.201, 1.055, 6.782], [9.629, 1.759, 1.405], [13.327, 10.66, 9.035], [9.978, 8.085, 1.413], [13.417, 2.438, 0.47], [7.823, 10.21, 9.533], [11.607, 8.809, 4.335], [7.409, 0.902, 4.156], [13.633, 3.845, 12.04], [10.977, 8.252, 8.336], [4.599, 4.008, 11.265], [13.255, 9.599, 1.006], [7.957, 5.31, 1.796], [7.787, 3.473, 13.71], [2.392, 0.499, 11.246], [12.113, 5.935, 5.9], [11.303, 5.286, 14.635], [8.279, 10.168, 3.75], [1.961, 2.951, 13.762], [0.974, 11.922, 2.429], [8.637, 6.703, 4.98], [5.451, 7.287, 3.025], [4.665, 5.07, 0.155]], "Sb": [[6.631, 5.495, 11.235], [14.662, 1.792, 2.489], [11.482, 9.627, 10.329], [6.303, 6.826, 0.748], [5.661, 9.156, 9.024], [9.943, 0.794, 3.709], [11.075, 10.188, 2.198], [0.668, 0.935, 13.055], [9.936, 5.109, 6.614], [7.829, 12.461, 4.73], [7.818, 11.798, 11.468], [11.287, 3.634, 12.792], [0.266, 9.588, 2.768], [7.569, 2.487, 6.008], [0.888, 1.201, 9.454], [7.08, 1.615, 12.286], [13.051, 9.018, 7.174], [0.565, 12.118, 0.005], [11.262, 7.647, 13.962], [12.856, 13.533, 7.876], [8.713, 9.108, 5.952], [14.669, 5.025, 4.607], [1.396, 14.382, 5.851], [11.379, 6.537, 3.454], [3.516, 5.677, 12.725], [14.693, 4.331, 14.258], [6.627, 5.352, 3.957], [7.311, 2.513, 1.278]], "Te": [[3.203, 3.789, 7.005], [7.992, 9.761, 13.533], [5.792, 0.264, 0.133], [9.654, 11.86, 7.036], [1.975, 9.374, 11.038], [4.327, 6.296, 6.451], [7.998, 13.173, 14.491], [0.336, 7.541, 8.699], [1.791, 9.452, 7.054], [2.3, 8.362, 1.066], [4.661, 13.396, 3.1], [10.355, 5.034, 10.566], [8.015, 2.956, 9.874], [11.725, 2.5, 8.124], [4.502, 12.399, 9.092], [12.811, 14.271, 2.725], [5.118, 12.583, 11.796], [0.247, 8.272, 12.895], [11.985, 12.034, 5.591], [1.483, 4.027, 9.673], [3.586, 10.459, 14.545], [13.944, 4.628, 8.141], [12.718, 13.531, 14.686], [10.672, 14.088, 10.768], [1.514, 12.081, 11.181], [9.686, 0.373, 13.08], [5.754, 1.484, 8.803], [6.963, 6.573, 8.615], [4.053, 1.871, 4.932], [6.957, 13.734, 8.379], [1.824, 4.827, 2.414], [2.316, 7.707, 5.001], [9.125, 7.578, 12.003], [10.43, 11.243, 14.021], [3.497, 12.482, 5.546], [5.378, 11.054, 1.858], [5.91, 9.601, 6.253], [9.46, 0.678, 7.222], [4.24, 3.389, 2.667], [12.985, 7.289, 11.188], [13.447, 12.883, 11.474]]}}, "run_times": ["melt and quench on a learned NEP in LAMMPS, and an anneal on PET-MAD-S 1.6, 6 runs (100 atoms): 739 to 1,071 s each on 4 vCPUs (AMD EPYC, Intel Xeon).", "r²SCAN+rVV10 relaxation in VASP, 6 runs (100 atoms): 1,157 to 4,193 s each on 16 vCPUs (AMD EPYC, Intel Xeon).", "r²SCAN response to a field in VASP, 3 runs (100 atoms): 3,809 to 4,222 s each on 16 vCPUs (AMD EPYC).", "r²SCAN+rVV10 force constants in VASP, 3 runs (100 atoms): 651 to 769 s each on 16 vCPUs (AMD EPYC, Intel Xeon).", "r²SCAN+rVV10 elastic constants in VASP, 5 runs (100 atoms): 1,195 to 1,739 s each on 16 vCPUs (AMD EPYC, Intel Xeon).", "HSE06 levels in VASP, 4 runs (100 atoms): 217 to 268 s each on 16 vCPUs (AMD EPYC).", "r²SCAN optical spectrum in VASP, 4 runs (100 atoms): 421 to 1,077 s each on 16 vCPUs (AMD EPYC, Intel Xeon).", "r²SCAN response to a field in VASP, with no result: 115 s on 16 vCPUs (AMD EPYC).", "r²SCAN+rVV10 elastic constants in VASP, with no result: 274 s on 16 vCPUs (AMD EPYC)."]}